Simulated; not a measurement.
{"formula": "AgVO2(SeO3)", "space_group": "Pbcm", "property": "point defect", "of": {"defect": "O vacancy", "site": ["O", "4d", 0.3882, 0.4607, 0.25]}, "method": {"name": "r²SCAN supercell at one k-point, searched from several starting structures in PBEsol, corrected for its size, and set against HSE06's band edges", "program": "VASP 6.6.1, with our DFT code for the band edges and the permittivity, and pydefect 0.10.1 for the correction", "known_error": "Seven anion vacancies' levels were 0.6 eV from measured ones on average; formation energies were 0.5 eV off for Schottky and Frenkel pairs, nearly all in halides, and a like calculation of neutral oxygen vacancies was 0.8 eV off."}, "notes": ["Only the nearest neighbours are listed, so longer bonds may be left out.", "The remaining notes are on the crystal's structure and ground state.", "r²SCAN puts Cu's and Ag's filled d levels too high, so such a compound's gap is typically 0.8 to 1.5 eV too narrow, and can close."], "caution": "Some of these results are doubtful; see the notes after them.", "values": {"stable_charges": null, "transition_levels": null, "formation_energy_with_fermi_level_at_valence_band_top_eV": null, "formation_energy_with_fermi_level_in_mid_gap_eV": null}, "structure": {"cell": {"a": 4.145, "b": 20.187, "c": 5.22}, "sites": [["Ag", "4d", 0.1274, 0.0171, 0.25], ["V", "4d", 0.0517, 0.6927, 0.25], ["Se", "4d", 0.3077, 0.3791, 0.25], ["O", "4c", 0.0403, 0.25, 0], ["O", "4d", 0.3882, 0.4607, 0.25], ["O", "4d", 0.4358, 0.6876, 0.25], ["O", "8e", 0.0384, 0.1196, 0.0046]], "relaxed_in": "r²SCAN", "starting_structure": "a calculated one from the Materials Project"}, "ground_state": {"method": "r²SCAN", "program": "our DFT code", "energy_above_hull_meV_per_atom": 0, "magnetic_order": "none"}, "notes_on_the_results": {"notes": ["By its imaginary polar vibration the perfect crystal would distort at 0 K, and these numbers are for the undistorted form.", "Charges from +2 to 0 were calculated, in a supercell of 128 atoms whose images lie 9.8 Å apart. There, at one mean-value k-point, away from Γ, VASP relaxed seven defect structures with PBEsol, and then, with r²SCAN, the best at each charge that the defect held. A relaxation stops, often at its first step in the second functional, once it is predicted to gain under 4 meV more in the first or 8 meV in the second, and that gain is counted. One that runs out of steps may have up to 50 meV left. The size correction (after Kumagai and Oba) uses a static permittivity taken as 6 to over 200 by axis. In our DFT code's perturbation theory with r²SCAN a polar vibration is imaginary, at 187i cm⁻¹, so the crystal has no static permittivity of its own, and that vibration is taken as real and very soft. Of three sites it is on the one that is lowest at a charge of +2, by 0.66 and 0.83 eV in PBEsol. Its other charges were started only there, and on another site its levels may differ. Of the four sites that O has, only three were calculated.", "In our DFT code's perturbation theory with r²SCAN a polar vibration at Γ is imaginary, at 187i cm⁻¹, so the crystal would distort, unless zero-point motion or heat holds it. The numbers below are for its undistorted form, and may include some of that distortion's gain. Any correction for the cell's size uses a stand-in for its permittivity. So they are printed only as calculated, and, whatever is said below, none counts as a value.", "The band edges are HSE06's, by our DFT code, 1.8 eV apart. Aligned by the mean electrostatic potential, HSE06's valence-band top lies 0.72 eV below r²SCAN's, and its conduction-band bottom 0.40 eV above r²SCAN's, whose gap is 0.70 eV with the supercell's settings. Unless it is said below, a deep level stays put while those edges move, so its depth changes by that edge's shift.", "The defect's levels aren't settled, since the perfect crystal itself gains by the distortion that the defect sets off.", "What follows is what came out all the same, and none of it is settled. Started from the distortion around one of the defect's states, the perfect supercell falls by 0.18 eV in PBEsol, and each state's energy may hold a gain of that kind. As the Fermi level rises through the gap, the defect's charge goes from +2 to +1, then 0. (+2/+1) isn't settled: at a charge of +1, not every starting structure settled in the search for a distortion that traps its electron. (+1/0) isn't settled: at a charge of +1, not every starting structure settled in the search for a distortion that traps its electron. It isn't known whether the defect can turn negative.", "At a charge of +2, one Ag atom nearby moves 1.1 Å away from the site, and then has 3 O at 2.17 to 2.32 Å.", "At a charge of 0 it can rearrange, but the best such structure that was found misses being stable by 0.37 eV where it comes nearest: its nearest Se (at first 1.68 Å away) moves about 0.2 Å inwards.", "Formation energy, not settled: −0.79 eV with the Fermi level in mid-gap (−2.61 eV at the valence-band top and 0.94 eV or less at the conduction-band bottom), with a chemical potential, counted from the element at 0 K, of −1.08 eV for O, in equilibrium with solid AgV₃O₈ from the Materials Project, solid V₂O₃(SeO₃)₂ from the Materials Project and solid Ag₂Se from the Materials Project. By these energies the crystal can't form from O₂ at 1000 K and 1 bar (−1.10 eV for O), so the growth that needs the least of that gas is taken, whether or not it is the best. Where the energy is below zero, the defect would form until it had moved the Fermi level.", "These further numbers aren't settled. By r²SCAN's own states, at +2, +1 and 0, the metastable (+1/0) lies 0.15 eV below the conduction-band bottom, and (+2/+1) lies 0.44 eV inside the conduction band."]}, "run_times": {"this_property": ["Our DFT code, r²SCAN single point (32 atoms, 24 k-points): 10 s on 4 vCPUs (AMD EPYC).", "Our DFT code, HSE06 single point with band energies (32 atoms, 50 k-points, bands at 1 k-point): 3.6 min on 32 vCPUs (AMD EPYC).", "Our DFT code, r²SCAN single point with band energies (32 atoms, 50 k-points, bands at 4 k-points): 10 s on 16 vCPUs (AMD EPYC).", "Our DFT code, r²SCAN DFPT Γ-point phonons, permittivity and Born charges with their ground state (32 atoms, 96 k-points, further k-points of its own for the field's response): 6.6 min on 16 vCPUs (AMD EPYC).", "pydefect, finite-size charge corrections, 14 runs: 5 to 25 s each on 4 vCPUs, summing to 2.6 min.", "Its runs, timed or not, include those on the perfect crystal, and any on an element, but not those behind its hull of competing phases."]}}